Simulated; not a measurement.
{"material": "amorphous SiO₂/largely crystalline HfO₂ with an oxide layer of 50% Al and 50% Mg", "family": "dipole layers between amorphous silica and largely crystalline hafnia", "design": {"dopant": "Al", "codopant": "Mg", "share": 50}, "added_cations_1e14_per_cm2": {"Al": 3.63, "Mg": 3.63}, "method": "Learned potentials made this structure. NEP89 quenched the two films, and PET-MAD relaxed them, and then, with every mass set to 25 u, melted the middle of the stack at 5000 K, held it at 3200 K for 4.5 ps, cooled it to 1400 K in 9 ps and then to 100 K, and relaxed it. r²SCAN at 500 eV (PAW, Γ point, dipole correction) then relaxed it for up to 12 steps, towards 0.12 eV/Å. Atoms tagged 0 stayed where the potentials put them, and those tagged 2 moved as one body. The undoped stacks' and crystalline oxides' values were calculated beforehand in the DFT code, with the same PAW files. A threshold shift is the vacuum step of a blank, which is the same stack with a layer of HfO₂, less this stack's.", "check_against_measurements": "This method missed its check: for six elements, differences between mean shifts were 0.32 V off, where 0.25 was allowed and predicting no change gives 0.44. That supports a large change's direction, and not its size. The other quantities are unchecked. Measured with Al alone, in other stacks: +40 mV for each 10¹⁴/cm² (Suarez-Segovia et al., IEEE Electron Device Letters), and +0.12 V for 0.56 nm of its oxide (Zheng et al., IEEE Transactions on Electron Devices, 2022).", "limits": "There is no silicon channel, gate metal or fixed charge, and the layer was put at the interface by hand. The potentials have no explicit long-range electrostatics. PET-MAD's energies favour large dipoles more than r²SCAN's do, so it probably exaggerates differences between layers. The slab's free faces can set its gap. The melt's height is fixed by an assumed volume for each oxide, which the added thickness mostly repeats.", "note": "This is one small glass. Its step scatters from glass to glass by 0.6 to 1.2 V, depending on the layer, so only the mean of many is a prediction. A state's shares are as the DFT code divides it among the atoms, and another division would give other shares.", "zero_of_the_shifts": "The blank only adds HfO₂ to HfO₂, which should shift nothing, yet its vacuum step lies 0.26 ± 0.05 V from that of the stack with no layer, for an unknown cause. So the zero of these shifts is unsure by about that much, and those from the blank were mostly more negative than the measured ones.", "threshold_shift_of_all_cells_V": {"mean": -0.264, "standard_error": 0.083, "cells": 128, "mean_from_the_stack_with_no_layer": 0.0}, "r2SCAN": {"vacuum_step_hafnia_less_silica_eV": 0.18, "slab_gap_eV": 3.652, "highest_filled_state_shares": {"O": 0.96, "Si": 0.0, "Hf": 0.04, "Al": 0.0, "Mg": 0.0}, "lowest_empty_state_shares": {"O": 0.65, "Si": 0.16, "Hf": 0.09, "Al": 0.03, "Mg": 0.07}, "threshold_shift_V": -0.976, "largest_force_left_eV_per_angstrom": 0.33, "dopants": {"Al": {"effective_coordination_number": 4.19, "oxygen_bond_angstrom": 1.79, "share_of_its_oxygens_on_Si": 0.36, "share_of_its_oxygens_on_Hf": 0.64}, "Mg": {"effective_coordination_number": 4.2, "oxygen_bond_angstrom": 2.039, "share_of_its_oxygens_on_Si": 0.82, "share_of_its_oxygens_on_Hf": 0.41}}, "Si_O_Si_bridges": 39, "oxygens_on_one_Si": 18, "O_O_bonds": 0}, "structure_from_the_learned_potentials": {"cell_angstrom": [10.5, 10.5, 28.0], "elements": "O Si O O Si O O O Si O O O Si Si O O Si O O Si Si Si O O O O O O O Si Si O O Si O Si Si O Si O O O O O O O Si O O Si O Si O Si O Si O O O Si O O O Si O O Si Si O O O O O O Hf O O Hf O Hf O Hf O O Hf O O O O O O Hf O O Hf Hf O O Hf O Hf O O O O O O Hf Hf Hf O Hf O Hf Hf O Hf O O O O Hf O O O Hf Hf O O Hf O O O Hf O O Hf O O O Hf O O O O O Al Al O O O Mg Mg Al Mg O Mg Al O O O O", "tags": "111010011110011110000000011011011100110100001000111110100110100100001011222122221211212122112121111122112111112221121122112212211222121112221221111111111111111111", "positions_angstrom": [[4.821, 7.276, 17.761], [1.074, 0.321, 11.41], [5.985, 6.18, 9.075], [5.727, 4.44, 7.247], [4.524, 10.437, 13.378], [9.86, 3.636, 5.848], [4.069, 10.345, 7.586], [9.1, 6.292, 10.725], [5.261, 3.284, 15.578], [6.792, 3.721, 9.534], [6.446, 7.939, 12.113], [3.89, 1.062, 5.244], [5.192, 7.603, 6.032], [6.833, 0.089, 9.38], [1.278, 4.674, 10.057], [3.16, 5.901, 9.074], [1.545, 6.017, 9.181], [2.062, 2.992, 5.596], [9.553, 6.292, 6.006], [6.739, 4.906, 8.405], [4.602, 10.347, 6.041], [10.162, 10.208, 6.473], [0.714, 2.523, 7.784], [4.682, 3.587, 5.159], [3.867, 2.398, 7.502], [1.778, 9.514, 10.96], [8.813, 4.248, 14.25], [0.279, 1.008, 5.676], [9.012, 2.508, 8.95], [9.659, 7.646, 9.993], [3.622, 2.554, 5.882], [0.881, 7.246, 10.068], [4.633, 1.312, 12.463], [5.294, 8.585, 11.266], [6.201, 0.14, 6.208], [4.479, 6.776, 8.875], [1.625, 6.176, 15.208], [3.137, 3.552, 11.75], [4.22, 1.172, 8.528], [3.569, 1.475, 9.979], [7.399, 4.626, 5.271], [4.439, 8.884, 5.334], [8.222, 4.952, 7.718], [5.248, 6.187, 5.237], [5.854, 1.188, 8.73], [1.017, 6.368, 7.713], [5.783, 4.693, 5.655], [9.318, 7.638, 8.341], [0.467, 4.355, 12.433], [1.861, 4.634, 11.598], [2.092, 1.323, 12.181], [3.417, 1.936, 11.554], [10.443, 0.182, 12.56], [8.778, 4.847, 6.172], [5.928, 9.727, 10.361], [7.301, 9.563, 6.711], [8.658, 9.953, 5.932], [0.739, 1.955, 14.91], [2.111, 7.768, 18.759], [10.303, 7.266, 7.097], [0.439, 1.281, 10.236], [10.142, 0.188, 8.028], [4.367, 7.405, 7.402], [7.933, 2.729, 10.126], [7.586, 9.566, 8.314], [0.325, 8.695, 6.443], [10.347, 1.604, 8.795], [0.586, 2.57, 6.168], [7.678, 1.062, 10.463], [6.732, 8.081, 6.309], [9.185, 8.962, 10.733], [4.321, 7.725, 10.247], [8.748, 9.422, 20.826], [5.249, 6.7, 21.026], [1.75, 8.174, 22.411], [6.772, 0.086, 19.169], [3.491, 1.778, 22.835], [10.496, 0.337, 21.305], [5.242, 4.17, 20.829], [10.496, 5.586, 21.312], [6.197, 1.871, 15.592], [5.251, 8.173, 22.416], [1.72, 4.0, 17.582], [2.626, 8.891, 16.577], [6.997, 0.336, 21.312], [4.188, 9.178, 12.325], [6.995, 1.775, 22.84], [6.978, 5.523, 19.094], [10.499, 9.469, 22.778], [1.747, 6.699, 21.023], [9.613, 8.377, 17.581], [8.57, 6.572, 18.43], [1.746, 1.45, 21.019], [5.301, 9.728, 17.011], [8.743, 2.922, 22.416], [8.663, 9.884, 18.531], [8.238, 8.838, 14.701], [0.013, 10.499, 19.088], [5.394, 4.331, 18.621], [5.995, 4.483, 16.579], [1.743, 2.921, 22.412], [7.002, 9.469, 22.788], [3.217, 6.588, 15.008], [0.362, 9.766, 15.194], [3.499, 7.03, 22.835], [3.749, 3.191, 14.915], [5.762, 4.25, 14.213], [1.727, 5.824, 18.505], [9.03, 5.088, 12.291], [4.41, 8.022, 16.06], [10.496, 1.775, 22.836], [3.497, 5.586, 21.31], [8.748, 6.7, 21.024], [1.924, 9.656, 18.563], [2.289, 2.735, 16.298], [8.746, 1.452, 21.023], [9.811, 7.962, 15.598], [8.516, 6.308, 16.433], [3.501, 9.472, 22.787], [0.0, 7.027, 22.84], [2.038, 0.844, 16.985], [5.952, 1.239, 17.611], [5.254, 9.42, 20.83], [5.247, 1.448, 21.026], [7.387, 8.195, 18.783], [8.75, 8.173, 22.413], [6.996, 5.585, 21.314], [10.311, 5.837, 19.152], [5.975, 7.166, 14.972], [3.496, 0.336, 21.309], [6.987, 4.218, 22.79], [1.753, 9.421, 20.826], [3.714, 10.308, 19.149], [5.243, 2.924, 22.415], [6.484, 2.701, 18.742], [8.509, 0.87, 13.951], [5.419, 8.855, 18.848], [8.738, 4.172, 20.832], [7.001, 7.026, 22.841], [1.744, 4.17, 20.829], [7.289, 5.331, 15.04], [10.489, 4.218, 22.786], [3.492, 4.221, 22.787], [4.402, 2.694, 17.183], [1.668, 4.584, 14.901], [1.019, 6.527, 16.667], [7.297, 0.345, 15.075], [10.228, 0.662, 14.253], [7.825, 0.334, 16.839], [2.614, 5.948, 12.178], [5.976, 10.034, 14.05], [0.137, 3.639, 14.261], [8.633, 10.398, 11.95], [2.055, 10.223, 15.625], [2.418, 7.825, 11.425], [8.387, 3.401, 11.499], [3.752, 4.906, 13.805], [7.004, 7.946, 13.764], [3.35, 10.408, 14.461], [0.505, 6.964, 14.297], [7.983, 6.444, 13.464], [3.614, 5.272, 19.161]]}, "structure_after_r2SCAN": {"cell_angstrom": [10.5, 10.5, 28.0], "elements": "O Si O O Si O O O Si O O O Si Si O O Si O O Si Si Si O O O O O O O Si Si O O Si O Si Si O Si O O O O O O O Si O O Si O Si O Si O Si O O O Si O O O Si O O Si Si O O O O O O Hf O O Hf O Hf O Hf O O Hf O O O O O O Hf O O Hf Hf O O Hf O Hf O O O O O O Hf Hf Hf O Hf O Hf Hf O Hf O O O O Hf O O O Hf Hf O O Hf O O O Hf O O Hf O O O Hf O O O O O Al Al O O O Mg Mg Al Mg O Mg Al O O O O", "tags": "111010011110011110000000011011011100110100001000111110100110100100001011222122221211212122112121111122112111112221121122112212211222121112221221111111111111111111", "positions_angstrom": [[4.553, 6.645, 17.537], [0.999, 0.282, 11.382], [5.981, 6.171, 9.08], [5.727, 4.44, 7.247], [4.358, 10.15, 13.338], [9.86, 3.636, 5.848], [4.069, 10.345, 7.586], [9.117, 6.235, 10.744], [5.199, 2.744, 15.29], [6.788, 3.697, 9.507], [6.265, 7.519, 12.066], [3.89, 1.062, 5.244], [5.192, 7.603, 6.032], [6.867, 0.052, 9.441], [1.317, 4.543, 9.897], [3.173, 5.891, 9.066], [1.554, 5.967, 9.16], [2.062, 2.992, 5.596], [9.553, 6.292, 6.006], [6.739, 4.906, 8.405], [4.602, 10.347, 6.041], [10.162, 10.208, 6.473], [0.714, 2.523, 7.784], [4.682, 3.587, 5.159], [3.867, 2.398, 7.502], [1.699, 9.476, 10.92], [8.756, 3.918, 14.068], [0.279, 1.008, 5.676], [9.013, 2.506, 8.913], [9.651, 7.577, 9.992], [3.622, 2.554, 5.882], [0.864, 7.171, 10.058], [4.55, 1.058, 12.474], [5.315, 8.456, 11.237], [6.201, 0.14, 6.208], [4.479, 6.776, 8.875], [1.368, 5.567, 14.93], [3.195, 3.43, 11.74], [4.22, 1.172, 8.528], [3.532, 1.397, 9.975], [7.399, 4.626, 5.271], [4.439, 8.884, 5.334], [8.222, 4.952, 7.718], [5.248, 6.187, 5.237], [5.822, 1.101, 8.82], [1.017, 6.368, 7.713], [5.783, 4.693, 5.655], [9.318, 7.638, 8.341], [0.526, 4.035, 12.235], [1.874, 4.48, 11.448], [2.021, 1.266, 12.184], [3.392, 1.785, 11.568], [10.301, 0.167, 12.45], [8.778, 4.847, 6.172], [6.199, 9.64, 10.593], [7.301, 9.563, 6.711], [8.658, 9.953, 5.932], [0.525, 1.409, 14.851], [1.848, 7.183, 18.461], [10.303, 7.266, 7.097], [0.461, 1.294, 10.216], [10.142, 0.188, 8.028], [4.367, 7.405, 7.402], [7.976, 2.765, 10.12], [7.586, 9.566, 8.314], [0.325, 8.695, 6.443], [10.347, 1.604, 8.795], [0.586, 2.57, 6.168], [7.708, 1.093, 10.448], [6.732, 8.081, 6.309], [9.143, 8.886, 10.712], [4.328, 7.843, 10.089], [8.488, 8.761, 20.589], [4.989, 6.038, 20.788], [1.49, 7.512, 22.174], [6.492, -0.553, 18.968], [3.231, 1.116, 22.598], [10.236, -0.324, 21.068], [4.982, 3.509, 20.592], [10.236, 4.925, 21.075], [5.967, 1.288, 15.445], [4.991, 7.511, 22.179], [1.44, 3.447, 17.336], [2.418, 8.337, 16.31], [6.737, -0.326, 21.075], [4.084, 8.978, 12.193], [6.735, 1.114, 22.603], [6.713, 4.898, 18.873], [10.239, 8.807, 22.541], [1.487, 6.038, 20.786], [9.363, 7.798, 17.335], [8.301, 5.956, 18.3], [1.486, 0.788, 20.782], [5.111, 9.093, 16.78], [8.483, 2.261, 22.179], [8.416, 9.285, 18.334], [7.887, 8.475, 14.836], [-0.237, 9.878, 18.878], [5.114, 3.669, 18.409], [5.829, 3.883, 16.347], [1.483, 2.26, 22.176], [6.742, 8.808, 22.552], [2.948, 6.037, 14.79], [0.151, 9.153, 14.916], [3.238, 6.368, 22.598], [3.642, 2.703, 14.827], [5.689, 3.664, 13.945], [1.471, 5.263, 18.263], [9.241, 5.092, 12.368], [4.173, 7.438, 15.872], [10.235, 1.113, 22.599], [3.237, 4.925, 21.073], [8.488, 6.038, 20.787], [1.669, 9.083, 18.338], [2.123, 2.165, 16.162], [8.486, 0.791, 20.786], [9.491, 7.298, 15.393], [8.259, 5.706, 16.305], [3.241, 8.81, 22.55], [-0.26, 6.365, 22.602], [1.78, 0.252, 16.842], [5.666, 0.667, 17.484], [4.994, 8.758, 20.593], [4.987, 0.787, 20.789], [7.139, 7.584, 18.567], [8.49, 7.512, 22.176], [6.736, 4.923, 21.076], [10.076, 5.226, 18.925], [5.733, 6.576, 14.741], [3.236, -0.326, 21.072], [6.726, 3.556, 22.553], [1.493, 8.759, 20.589], [3.487, 9.677, 18.904], [4.983, 2.262, 22.178], [6.319, 2.111, 18.546], [8.297, 0.361, 13.865], [5.18, 8.222, 18.632], [8.477, 3.51, 20.595], [6.74, 6.364, 22.604], [1.483, 3.509, 20.592], [7.138, 4.85, 14.839], [10.228, 3.556, 22.549], [3.232, 3.559, 22.55], [4.119, 2.095, 17.189], [1.508, 3.98, 14.671], [0.702, 5.982, 16.345], [7.14, -0.262, 15.027], [10.009, 0.148, 14.188], [7.622, -0.13, 16.76], [2.532, 5.854, 11.949], [5.762, 9.561, 13.969], [0.02, 3.008, 13.916], [8.483, 10.292, 11.881], [1.809, 9.69, 15.435], [2.401, 7.795, 11.372], [8.47, 3.467, 11.446], [3.65, 4.397, 13.703], [6.765, 7.606, 13.742], [3.109, 10.108, 14.323], [0.202, 6.26, 13.942], [8.034, 6.291, 13.589], [3.337, 4.66, 18.929]]}, "run_times": ["melt and quench of 2 cells with the learned potential PET-MAD, 64 runs (162 atoms): 2,383 to 5,736 s each on 4 vCPUs (AMD EPYC, Intel Xeon).", "r²SCAN relaxation, 128 runs (162 atoms): 90 to 1,083 s each on 16 vCPUs (AMD EPYC, Intel Xeon).", "HSE06 single point, 4 runs (162 atoms): 473 to 665 s each on 16 vCPUs (AMD EPYC, Intel Xeon)."]}